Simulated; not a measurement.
{"series": "3 layers of BN", "what_changes": "the stacking", "about": "These values are gathered from the members' own records, and the series may have further members that aren't given here. A pair of members is compared in the methods that have both. The methods disagree on it if two put it in opposite orders, each by more than any stated margin, and it's otherwise too close to tell if one is within that margin. Signs are counted likewise. A percentage is null where the mean size is within the margin. Agreement between methods doesn't show that they're right.", "quantities": [{"quantity": "the potential's step, in mV", "methods_and_checks": ["Plane-wave PAW DFT in VASP, for free-standing layers with static nuclei, each in its method's own structure. Any values in HSE06 or the RPA are instead single points on the r²SCAN+rVV10 structures. Each layer's type of structure is assumed, and it may never have been made in that form. A stacking's letters are its planes' sites from the bottom, with capitals for the anions and a space between layers. A step is the electrostatic potential in the vacuum above less that below. r²SCAN+rVV10's steps are 10% off measured ones in bilayers and 20% in thicker stacks, for BN and dichalcogenides. It puts MoS₂'s above those of WS₂, MoSe₂ and WSe₂, where the one study of all four puts it lowest. Binding energies and gaps weren't checked against measurements. "], "members": [{"member": "Ab Ba Ab", "r²SCAN+rVV10": 0.0, "LDA": 0.0, "HSE06-D3(BJ)": 0.0}, {"member": "Ab Bc Ab", "r²SCAN+rVV10": 0.0, "LDA": 0.0, "HSE06-D3(BJ)": 0.0}, {"member": "Ab Bc Ca", "r²SCAN+rVV10": 237.7, "LDA": 299.0, "HSE06-D3(BJ)": 225.5}, {"member": "Ab Bc Cb", "r²SCAN+rVV10": 119.3, "LDA": 149.9, "HSE06-D3(BJ)": 112.9}, {"member": "Ab Ca Ab", "r²SCAN+rVV10": 0.0, "LDA": 0.0, "HSE06-D3(BJ)": 0.0}, {"member": "Ab Ca Ac", "r²SCAN+rVV10": -119.6, "LDA": -151.3, "HSE06-D3(BJ)": -113.3}], "agreement": {"margin": 2.0, "all methods": {"on_each_member's_sign": {"agree": 3, "disagree": 0, "too_close_to_tell": 3}, "on_each_pair's_order": {"agree": 12, "disagree": 0, "too_close_to_tell": 3}}, "LDA against r²SCAN+rVV10": {"on_each_member's_sign": {"agree": 3, "disagree": 0, "too_close_to_tell": 3}, "on_each_pair's_order": {"agree": 12, "disagree": 0, "too_close_to_tell": 3}, "mean_difference": 10.0, "mean_absolute_difference_as_percent_of_the_mean_size": 25.9, "mean_absolute_difference_in_changes_between_members_as_percent_of_their_mean_size": 26.0}, "HSE06-D3(BJ) against r²SCAN+rVV10": {"on_each_member's_sign": {"agree": 3, "disagree": 0, "too_close_to_tell": 3}, "on_each_pair's_order": {"agree": 12, "disagree": 0, "too_close_to_tell": 3}, "mean_difference": -2.05, "mean_absolute_difference_as_percent_of_the_mean_size": 5.2, "mean_absolute_difference_in_changes_between_members_as_percent_of_their_mean_size": 5.2}}}, {"quantity": "the binding energy per interface, in meV/Å²"}, {"quantity": "the gap, in eV", "methods_and_checks": ["Plane-wave PAW DFT in VASP, for free-standing layers with static nuclei, each in its method's own structure. Any values in HSE06 or the RPA are instead single points on the r²SCAN+rVV10 structures. Each layer's type of structure is assumed, and it may never have been made in that form. A stacking's letters are its planes' sites from the bottom, with capitals for the anions and a space between layers. A step is the electrostatic potential in the vacuum above less that below. r²SCAN+rVV10's steps are 10% off measured ones in bilayers and 20% in thicker stacks, for BN and dichalcogenides. It puts MoS₂'s above those of WS₂, MoSe₂ and WSe₂, where the one study of all four puts it lowest. Binding energies and gaps weren't checked against measurements. "], "members": [{"member": "Ab Ba Ab", "r²SCAN+rVV10": 4.951, "LDA": 4.166, "HSE06": 5.671}, {"member": "Ab Bc Ab", "r²SCAN+rVV10": 4.978, "LDA": 4.226, "HSE06": 5.712}, {"member": "Ab Bc Ca", "r²SCAN+rVV10": 4.854, "LDA": 4.074, "HSE06": 5.588}, {"member": "Ab Bc Cb", "r²SCAN+rVV10": 4.846, "LDA": 4.06, "HSE06": 5.575}, {"member": "Ab Ca Ab", "r²SCAN+rVV10": 5.028, "LDA": 4.277, "HSE06": 5.754}, {"member": "Ab Ca Ac", "r²SCAN+rVV10": 4.976, "LDA": 4.207, "HSE06": 5.699}], "agreement": {"margin": 0.01, "all methods": {"on_each_member's_sign": {"agree": 6, "disagree": 0}, "on_each_pair's_order": {"agree": 13, "disagree": 0, "too_close_to_tell": 2}}, "LDA against r²SCAN+rVV10": {"on_each_member's_sign": {"agree": 6, "disagree": 0}, "on_each_pair's_order": {"agree": 13, "disagree": 0, "too_close_to_tell": 2}, "mean_difference": -0.77, "mean_absolute_difference_as_percent_of_the_mean_size": 15.6, "mean_absolute_difference_in_changes_between_members_as_percent_of_their_mean_size": 21.8}, "HSE06 against r²SCAN+rVV10": {"on_each_member's_sign": {"agree": 6, "disagree": 0}, "on_each_pair's_order": {"agree": 13, "disagree": 0, "too_close_to_tell": 2}, "mean_difference": 0.728, "mean_absolute_difference_as_percent_of_the_mean_size": 14.7, "mean_absolute_difference_in_changes_between_members_as_percent_of_their_mean_size": 8.1}}}]}